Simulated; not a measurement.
{"formula": "Y8NiAl3", "space_group": "P6_3mc", "property": "relaxed structure and formation energy", "method": {"name": "r²SCAN", "program": "dft", "known_error": "On alloys and other crystals with few anions or none in our tests, it missed measured formation enthalpies by 0.05 eV per atom and volumes by 1.5% on average. Its competing phases and elements may have used any of our builds. Put on one zero, their energies agreed within 0.13 meV per atom in nine of ten, but about one magnetic run in fifty ended in another state."}, "notes": ["A learned potential took the relaxation's first steps, and DFT finished it. No distortion of lower symmetry was looked for, except any that an order of spins or orbitals brings, so the crystal may be unstable against one.", "The hull is built from a list of measured and predicted phases of these elements, in the same method. Most of those were relaxed by a learned potential and then loosely by DFT, which in a few left the potential's cell as it was.", "In our tests the cohesive energies of 22 transition metals missed by 0.4 eV per atom on average, and a compound carries its elements' errors in proportion.", "The states at the Fermi level are averaged over about 0.1 eV.", "A label such as Y1 counts that element's sites, in the structure's order.", "The formation energy is relative to hcp Y (ferromagnetic in r²SCAN, unlike the real metal; the moments lower that metal by about 40 meV per Y atom), ferromagnetic fcc Ni and fcc Al.", "Our list of phases has no other structure of this formula, so none was compared."], "structure": {"cell": {"a": 10.286, "c": 6.845}, "sites": [["Y", "2a", 0, 0, 0], ["Y", "2b", "1/3", "2/3", 0.1026], ["Y", "6c", 0.1735, 0.8265, 0.7717], ["Y", "6c", 0.4678, 0.5322, 0.4823], ["Ni", "2b", "1/3", "2/3", 0.7118], ["Al", "6c", 0.1638, 0.8362, 0.243]], "relaxed_in": "r²SCAN", "before_relaxation": {"source": "a guess, made by putting other elements into another crystal's structure, and relaxing or resizing it with learned potentials", "space_group": "P6_3mc", "cell": {"a": 10.272, "c": 6.83}, "sites": [["Y", "2a", 0, 0, 0], ["Y", "2b", "1/3", "2/3", 0.1078], ["Y", "6c", 0.1735, 0.8265, 0.7739], ["Y", "6c", 0.4676, 0.5324, 0.4832], ["Ni", "2b", "1/3", "2/3", 0.7152], ["Al", "6c", 0.1643, 0.8357, 0.2454]]}}, "values": {"formation_energy_eV_per_atom": -0.332, "energy_above_hull_meV_per_atom": 0, "cohesive_energy_eV_per_atom": 4.37, "band_gap_eV": 0.0, "states_at_fermi_level_per_eV_per_atom": 0.63, "unenhanced_sommerfeld_coefficient_mJ_per_K2_per_mol_of_atoms": 1.48, "density_g_per_cm3": 4.51, "volume_Å3_per_atom": 26.13, "magnetic_order": "none", "dimensions_of_bonding": 3, "is_polar": true, "nearest_neighbours_Å": {"Y–Ni": 2.68, "Y–Al": 3.02}, "neighbours": {"Y1": "6 Al (3 at 3.36 and 3 at 3.41 Å) and 8 Y (2 at 3.42, 3 at 3.46 and 3 at 3.61 Å)", "Y2": "1 Ni at 2.68 Å, 3 Al at 3.17 Å and 9 Y (3 at 3.53 and 6 at 3.64 Å)", "Y3": "1 Ni at 2.88 Å, 4 Al (2 at 3.02, 1 at 3.23 and 1 at 3.62 Å) and 7 Y at 3.31 to 3.64 Å", "Y4": "1 Ni at 2.86 Å, 4 Al (2 at 3.21 and 2 at 3.76 Å) and 8 Y at 3.31 to 3.64 Å", "Ni": "7 Y (1 at 2.68, 3 at 2.86 and 3 at 2.88 Å)", "Al": "11 Y at 3.02 to 3.76 Å"}, "lowest_mixture_of_other_formulas": [{"formula": "Y2Al", "space_group": "Pnma", "share_of_atoms": 0.5, "formation_energy_eV_per_atom": -0.336, "structure_is_from": "the Materials Project"}, {"formula": "Y4NiAl", "space_group": "F-43m", "share_of_atoms": 0.5, "formation_energy_eV_per_atom": -0.316, "structure_is_by_analogy": true}], "energy_above_that_mixture_meV_per_atom": -7}, "notes_on_the_results": {"notes": ["The relaxed crystal is itself among the listed phases, one built by analogy with a form of Y₈CoIn₃.", "No lower state came from starting with parallel or opposed spins."]}, "run_times": {"relaxation_and_ground_state": ["The learned potential PET-OMat, first guess at the structure, which DFT may not use (24 atoms): 7 s on 4 vCPUs (AMD EPYC).", "r²SCAN single point, 3 runs (24 atoms): from 28 s (80 k-points, light settings) to 75 s (36 k-points, spin-polarised) on 4 vCPUs (Intel Xeon), summing to 2.3 min.", "r²SCAN single point, 7 runs: from 20 s (24 atoms, 200 k-points) to 87 s (48 atoms, 40 k-points, spin-polarised, light settings) on 16 vCPUs, summing to 4.7 min.", "r²SCAN relaxation (24 atoms, 96 k-points, 5 steps): 25 s on 16 vCPUs (AMD EPYC).", "r²SCAN single point with band energies (24 atoms, 96 k-points, bands at 68 k-points): 31 s on 16 vCPUs (AMD EPYC).", "Together these used 99 vCPU-minutes."]}}